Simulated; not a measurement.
{"formula": "La4RhGe3", "space_group": "Pmm2", "property": "a calculation that gave no result", "of": {"calculation": "magnetocrystalline anisotropy", "settings": {"functional": "r2SCAN", "self-consistent": false}}, "method": {"name": "magnetocrystalline anisotropy, for the crystal as relaxed in r²SCAN", "program": "dft"}, "caution": "The crystal's structure or ground state is in some doubt; see the notes after the results.", "structure": {"cell": {"a": 4.257, "b": 4.509, "c": 10.914}, "sites": [["La", "1a", 0, 0, 0], ["La", "1b", 0, 0.5, 0.467], ["La", "1c", 0.5, 0, 0.6984], ["La", "1d", 0.5, 0.5, 0.2016], ["Rh", "1a", 0, 0, 0.2546], ["Ge", "1b", 0, 0.5, 0.7636], ["Ge", "1c", 0.5, 0, 0.4002], ["Ge", "1d", 0.5, 0.5, 0.9173]], "relaxed_in": "r²SCAN", "starting_structure": "a calculated one from the Alexandria database"}, "ground_state": {"method": "r²SCAN", "program": "dft", "energy_above_hull_meV_per_atom": 101, "magnetic_order": "ferromagnetic", "kind_of_order_is_decided_in_this_method": false}, "notes_on_the_results": {"notes": ["The anisotropy is not settled, since the spins' response to spin–orbit coupling could not be solved.", "The remaining notes are on the crystal's structure and ground state.", "The magnetic order is undecided, since a rougher run with opposed spins, which are slight within the atomic spheres, ended near or below parallel spins and wasn't followed up. DFT often gives a metal weak moments that the real one lacks, so this one's may not be real."]}, "run_times": {"this_calculation": ["r²SCAN single point with force-theorem magnetic anisotropy, stopped by an error (8 atoms, 216 k-points, spin-polarised): 66 s on 16 vCPUs (AMD EPYC)."]}}